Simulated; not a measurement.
{"formula": "Sr2MnRh4Sn3", "space_group": "P-4m2", "property": "orbital make-up of the electronic states", "method": {"name": "r²SCAN, with Löwdin's projections of the states", "program": "our DFT code", "known_error": "In our tests on 61 crystals, our DFT code and VASP agreed within 0.05 eV on a centre and 1 point on a share nine times in ten, but another choice of orbitals often changes a share by 10 to 60% of itself, and typically moves a centre by 0.1 eV, or by 0.3 for an early metal's d and 0.7 for a metal's p."}, "notes": ["Our DFT code projects the states on free atoms' orbitals, made orthogonal by Löwdin's method, and our own script averages over energy, so counts and shares are approximate.", "A shell's centre is the mean energy of the middle 80% of its filled states, over all its element's atoms, and its marks are the means around their 10% and 90% points. Its count includes its share of the bonds, so a formally empty shell has one too.", "Energies are from the Fermi level, and states are counted down to −12 eV, or −17 for Sn 5s and Sn 5p. A shell may have gaps between its marks, so its centre is a mean and needn't be a level. Weight in a distant band can pull a mark far out, and the centre too.", "Densities of states are of both spins, and are converged to about 5%, except beside narrow peaks and in dips. Those at the Fermi level are averaged over about 0.1 eV, so beside a steep edge they take in its tail.", "The rest of the states lies in shells that aren't named, such as most elements' outer s, or in no orbital, as between the atoms. Most metals' empty p shells aren't projected on, so their neighbours' counts and shares take in part of that weight.", "The empty d shell of Sr is projected on for the shares, and not for the counts.", "The d shell of Sr is wide enough to take in part of the neighbours' states, so its weight at the Fermi level can be too high.", "These states are calculated without spin–orbit coupling, which would split Sn 5p.", "The remaining notes are on the crystal's structure and ground state.", "r²SCAN can give a metal moments that are too large, or that the real one lacks, and can choose the wrong order."], "values": {"filled_shells": {"Mn 3d": {"electrons_per_atom": 5.5, "centre_eV": -3.14, "lower_mark_eV": -4.1, "upper_mark_eV": -1.4}, "Rh 4d": {"electrons_per_atom": 8.6, "centre_eV": -2.34, "lower_mark_eV": -3.9, "upper_mark_eV": -1.2}, "Sn 5s": {"electrons_per_atom": 1.5, "centre_eV": -7.9, "lower_mark_eV": -8.8, "upper_mark_eV": -3.9}, "Sn 5p": {"electrons_per_atom": 2.9, "centre_eV": -3.05, "lower_mark_eV": -4.5, "upper_mark_eV": -0.7}}, "states_at_the_fermi_level_per_eV_per_atom": 0.43, "mean_states_per_eV_per_atom_in_ranges_from_the_fermi_level": {"−1.5 to 0 eV": 0.63, "−0.3 to 0 eV": 0.44, "0 to 0.3 eV": 0.42, "0 to 1.5 eV": 0.55}, "shares_at_the_fermi_level_percent": {"Rh 4d": 36, "Sn 5p": 28, "Sr 4d": 16, "Mn 3d": 4, "Sn 5s": 4, "the rest": 11}, "states_at_the_fermi_level_per_eV_per_atom_of_its_element": {"Sr 4d": 0.34, "Mn 3d": 0.19, "Rh 4d": 0.39, "Sn 5s": 0.057, "Sn 5p": 0.41}}, "structure": {"cell": {"a": 4.455, "c": 10.842}, "sites": [["Sr", "2g", 0, 0.5, 0.2512], ["Mn", "1a", 0, 0, 0], ["Rh", "1c", 0.5, 0.5, 0.5], ["Rh", "1d", 0, 0, 0.5], ["Rh", "2g", 0, 0.5, 0.8725], ["Sn", "1b", 0.5, 0.5, 0], ["Sn", "2g", 0, 0.5, 0.6274]], "relaxed_in": "r²SCAN", "starting_structure": "a calculated one from the Alexandria database"}, "ground_state": {"method": "r²SCAN", "program": "our DFT code", "energy_above_hull_meV_per_atom": 28, "magnetic_order": "antiferromagnetic"}, "notes_on_the_results": {"notes": ["Within 1.5 eV of the Fermi level the density of states, per eV and atom and averaged over about 0.1 eV, is highest (1.52) at the lower end of that range. Within 1.5 eV of the Fermi level it is lowest (0.32) at −0.45 eV."]}, "run_times": {"this_property": ["Our DFT code, r²SCAN single point with density of states, 2 runs (20 atoms, 144 k-points, 726-point k-mesh for the density of states, spin-polarised): 2.4 to 2.6 min each on 16 vCPUs (AMD EPYC).", "Of these, the runs added for the analysis of the shells (methods run: r²SCAN) used 38 vCPU-minutes.", "Of these, the runs added for the analysis of the Fermi level (methods run: r²SCAN) used 42 vCPU-minutes.", "A calculation may also rest on runs that weren't added for it."]}}